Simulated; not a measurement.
{"formula": "Na3YF7", "space_group": "Cm", "property": "electric field gradients and quadrupole couplings", "method": {"name": "r²SCAN", "program": "dft", "known_error": "These runs use the DFT code's usual PAW data, as the ground state did."}, "notes": ["The gradients are for atoms at rest. Vzz is the tensor's principal value of largest size. A coupling is the size of eQVzz/h, for the isotope's tabulated quadrupole moment Q (Stone, IAEA, INDC(NDS)-0833, 2021). A site's number counts its element's sites in the structure's order.", "The gradients are those of the magnetic state, whose order, uneven filling of the orbitals or slight distortion can give a site a gradient or an asymmetry that the structure's symmetry forbids. Where it makes a site's atoms differ, the largest is given. An NQR line leaves out the hyperfine field of that order, which would split it.", "The remaining notes are on the crystal's structure and ground state.", "r²SCAN can give a metal moments that are too large, or that the real one lacks, and can choose the wrong order."], "caution": "Some of these results are doubtful; see the notes after them.", "structure": {"cell": {"a": 8.12, "b": 7.847, "c": 6.205, "beta": 130.63}, "sites": [["Na", "2a", 0, 0, 0], ["Na", "4b", 0.0036, 0.278, 0.5675], ["Y", "2a", 0.5662, 0, 1.128], ["F", "2a", -0.0997, 0, 0.5261], ["F", "2a", 0.363, 0, 0.2388], ["F", "2a", 0.6762, 0, 0.8888], ["F", "4b", 0.1191, 0.2327, 0.3015], ["F", "4b", 0.3659, 0.2115, 0.8109]], "relaxed_in": "r²SCAN", "starting_structure": "a guess, made by putting other elements into another crystal's structure, and relaxing or resizing it with learned potentials"}, "values": {"sites": {"Na1": {"Vzz_1e21_V_per_m2": -0.8, "asymmetry": 0.93, "Vzz_axis": "towards a neighbouring F", "isotope": "23Na", "quadrupole_coupling_size_MHz": 2.01, "highest_NQR_line_MHz": 1.14}, "Na2": {"Vzz_1e21_V_per_m2": 0.64, "asymmetry": 0.26, "Vzz_axis": "at 86° to its shortest bond (to F)", "isotope": "23Na", "quadrupole_coupling_size_MHz": 1.62, "highest_NQR_line_MHz": 0.818}, "Y": {"Vzz_1e21_V_per_m2": -3.63, "asymmetry": 0.75}, "F1": {"Vzz_1e21_V_per_m2": 2.31, "asymmetry": 0.38}, "F2": {"Vzz_1e21_V_per_m2": -1.39, "asymmetry": 0.17}, "F3": {"Vzz_1e21_V_per_m2": 1.43, "asymmetry": 0.17}, "F4": {"Vzz_1e21_V_per_m2": 11.4, "asymmetry": 0.16}, "F5": {"Vzz_1e21_V_per_m2": 10.6, "asymmetry": 0.18}}}, "ground_state": {"method": "r²SCAN", "program": "dft", "energy_above_hull_meV_per_atom": 74, "magnetic_order": "ferromagnetic", "kind_of_order_is_decided_in_this_method": false}, "notes_on_the_results": {"notes": ["At Y, F1, F2, F3, F4 and F5, a coarser mesh of k-points may change the gradient by up to a quarter, or by 0.04 × 10²¹ V/m² where it is small.", "Where the asymmetry is near 1, Vzz's sign and axis say little.", "The remaining notes are on the crystal's structure and ground state.", "The crystal's relaxation moved far from the starting structure.", "The magnetic order is undecided, since the lowest states are too close to rank with confidence.", "The crystal's carriers and moments are those of holes in its anions' p bands. A functional without exact exchange spreads such holes too far, and so can a hybrid on the same symmetric structure. A real crystal would probably trap them, on single anions or in bonds between two, and not be a magnetic metal."]}, "run_times": {"this_property": ["r²SCAN single point with electric field gradients (11 atoms, 1,210 k-points, spin-polarised): 85 s on 16 vCPUs (Intel Xeon).", "r²SCAN single point with electric field gradients on a coarser k-mesh as a check (11 atoms, 576 k-points, spin-polarised): 3.0 min on 4 vCPUs (Intel Xeon).", "Together these used 35 vCPU-minutes."]}}